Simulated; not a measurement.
{"formula": "Y2CuGe4O12", "space_group": "P-1", "property": "magnetic ground state among collinear orders", "method": {"name": "r²SCAN+U (U = 3 eV on Cu)", "program": "dft", "known_error": "It can choose the wrong order, or give one to a crystal that really has none, and on three antiferromagnets of divalent Cu in our tests, r²SCAN with a U made the strongest coupling 1.3 to 1.9 times the measured one. Its competing phases and elements may have used one too. Put on one zero, their energies agreed within 0.13 meV per atom in nine of ten, but about one magnetic run in fifty ended in another state."}, "notes": ["The moments are spins alone, and a site's is that within a sphere whose radius is about 0.4 of its atom's shortest bond.", "A label such as O3 counts that element's sites, in the structure's order.", "In our tests on ten oxides and oxychlorides of divalent Cu, the gap in r²SCAN with a U missed measured ones by 0.4 eV on average, and was from 1.0 too narrow to 0.4 too wide."], "caution": "Some of these results are doubtful; see the notes after them.", "structure": {"cell": {"a": 4.921, "b": 7.202, "c": 7.935, "alpha": 66.35, "beta": 87.09, "gamma": 77.44}, "sites": [["Y", "2i", 0.046, 0.7692, 0.4526], ["Cu", "1a", 0, 0, 0], ["Ge", "2i", 0.4203, 0.382, 0.7951], ["Ge", "2i", 0.4598, 0.1668, 0.2218], ["O", "2i", 0.2176, 0.4234, 0.6066], ["O", "2i", 0.2274, 0.0656, 0.3881], ["O", "2i", 0.2532, 0.7739, 0.1924], ["O", "2i", 0.2482, 0.0069, 0.7975], ["O", "2i", 0.2651, 0.3012, 0.0098], ["O", "2i", 0.4158, 0.6542, 0.7163]], "relaxed_in": "r²SCAN+U (U = 3 eV on Cu)", "starting_structure": "a calculated one from the Open Quantum Materials Database"}, "values": {"magnetic_order": "ferromagnetic", "kind_of_order_is_decided_in_this_method": false, "net_moment_μB_per_formula_unit": 1.0, "magnetisation_T": 0.046, "site_moments_μB": {"Cu": 0.74, "O3": 0.05, "O4": 0.05}, "list_of_orders": [{"order": "spins opposed in none of the Cu–Cu pairs at 4.92 Å, all at 7.20 Å and none at 7.93 Å", "energy_meV_per_magnetic_atom": -0.2}, {"order": "spins opposed in none of the Cu–Cu pairs at 4.92 Å, all at 7.20 Å and all at 7.93 Å", "energy_meV_per_magnetic_atom": -0.2}, {"order": "spins opposed in all of the Cu–Cu pairs at 4.92 Å, none at 7.20 Å and none at 7.93 Å", "energy_meV_per_magnetic_atom": -0.2}, {"order": "spins opposed in all of the Cu–Cu pairs at 4.92 Å, none at 7.20 Å and all at 7.93 Å", "energy_meV_per_magnetic_atom": -0.2}, {"order": "parallel spins", "energy_meV_per_magnetic_atom": 0}]}, "ground_state": {"method": "r²SCAN+U", "program": "dft", "energy_above_hull_meV_per_atom": 19}, "notes_on_the_results": {"notes": ["By their coarse meshes of k-points, the list's energies can be several meV off.", "The lowest orders that were compared lie within 1 meV per magnetic atom of each other, so in this method the crystal would order only below about 10 K, if at all, unless other pairs of spins couple more strongly.", "The magnetic order is undecided, since the lowest states are too close to rank with confidence. One of them has opposed spins and no net moment, and the values are for another.", "No state is clearly lower than this one, of those found from nine collinear starts. The list's distances and energies, per Cu, are from rougher runs with fewer k-points, on the structure relaxed from parallel spins. With the full k-points, and relaxed only where that promised a gain, the best other state lies 0.1 meV per Cu lower. That is so slight that parallel spins are shown by convention. The gap depends on the order: in r²SCAN+U and on the same k-points, another state, with opposed spins and no net moment, has a gap that is 0.10 eV wider. The list leaves out further states, from −0.1 up.", "The electrons with a U may settle in several states, and this is the lowest that a search found in this cell."]}}